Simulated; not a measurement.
{"formula": "CoTeO4", "space_group": "P2_1/c", "property": "electronic permittivity and Born charges", "method": {"name": "HSE06 perturbation theory, with the ions held, on the structure from r²SCAN+U (U = 2.3 eV on Co), in its magnetic order", "program": "dft", "known_error": "In our tests of HSE06 on 15 magnetic insulators, beside four in which it gave no value or didn't finish, the electronic permittivity was typically 6% from the measured one, and no crystal's mean error was much over 10%, except in two compounds of Eu, whose values were 20 and 51% too high."}, "notes": ["The indices and the reflectance, at normal incidence, hold well below the gap and above the vibrations, and the polarisability is by Clausius and Mossotti's relation. A single permittivity is a mean over directions, and the single index and the reflectance follow from the mean electronic permittivity. The principal indices are listed lowest first, and the birefringence is their spread.", "Tensors have x along a and y in the plane of a and b, and a Born tensor is that of the atom at its site's listed position, with a row for each direction of the field. An element's sites are numbered in the structure's order.", "The structure's stability wasn't tested in HSE06.", "The values leave out spin–orbit coupling.", "The remaining notes are on the crystal's structure and ground state.", "In our tests on oxides, the gap in r²SCAN with a U missed measured ones by 0.5 eV on average, and was about as often too wide as too narrow.", "r²SCAN+U can choose the wrong magnetic order, or give one to a crystal that really has none."], "caution": "Some of these results are doubtful; see the notes after them.", "values": {"electronic_permittivity": 4.36, "refractive_index": 2.09, "principal_refractive_indices": [2.051, 2.071, 2.144], "birefringence": 0.094, "reflectance_below_the_gap": 0.124, "electronic_polarisability_Å3_per_formula_unit": 8.49, "electronic_permittivity_tensor": [[4.3, 0, 0.17], [0, 4.29, 0], [0.17, 0, 4.51]], "born_charges_e": [{"site": "Co", "mean": 2.3, "tensor": [[2.44, 0.56, 0.3], [0.4, 2.21, -0.4], [0.21, -0.03, 2.24]]}, {"site": "Te", "mean": 5.48, "tensor": [[4.56, 0.23, -0.73], [1.16, 5.69, 0.28], [-0.7, -0.44, 6.19]]}, {"site": "O1", "mean": -1.73, "tensor": [[-1.72, 0.39, -0.09], [0.32, -1.71, -0.19], [-0.02, -0.21, -1.76]]}, {"site": "O2", "mean": -2.16, "tensor": [[-1.78, -0.64, 0.3], [-0.62, -2.24, 0.95], [0.26, 0.84, -2.45]]}]}, "structure": {"cell": {"a": 5.584, "b": 4.679, "c": 5.568, "beta": 112.35}, "sites": [["Co", "2a", 0, 0, 0], ["Te", "2d", 0.5, 0, 0.5], ["O", "4e", 0.1768, 0.1795, 0.3658], ["O", "4e", 0.3547, 0.7219, 0.6756]], "relaxed_in": "r²SCAN+U (U = 2.3 eV on Co)", "starting_structure": "a calculated one from the Materials Project"}, "ground_state": {"method": "r²SCAN+U", "program": "dft", "energy_above_hull_meV_per_atom": 0, "magnetic_order": "antiferromagnetic"}, "notes_on_the_results": {"notes": ["Where the gap without exact exchange is narrow or closed, as it is here, HSE06's electronic permittivity can be far off."]}, "run_times": {"this_property": ["HSE06 single point (24 atoms, 36 k-points, spin-polarised): 11 min on 16 vCPUs (Intel Xeon).", "HSE06 DFPT permittivity and Born charges with their ground state (24 atoms, 36 k-points, further k-points of its own for the field's response, spin-polarised): 11 min on 32 vCPUs (AMD EPYC).", "Together these used 8.6 vCPU-hours."]}}